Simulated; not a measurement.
{"material": "amorphous SiO₂/largely crystalline HfO₂ with an oxide layer of 75% Al and 25% Ba", "family": "dipole layers between amorphous silica and largely crystalline hafnia", "design": {"dopant": "Ba", "codopant": "Al", "share": 75}, "added_cations_1e14_per_cm2": {"Al": 5.44, "Ba": 1.81}, "method": "Learned potentials made this structure. NEP89 quenched the two films, and PET-MAD relaxed them, and then, with every mass set to 25 u, melted the middle of the stack at 5000 K, held it at 3200 K for 4.5 ps, cooled it to 1400 K in 9 ps and then to 100 K, and relaxed it. r²SCAN at 500 eV (PAW, Γ point, dipole correction) then relaxed it for up to 12 steps, towards 0.12 eV/Å. Atoms tagged 0 stayed where the potentials put them, and those tagged 2 moved as one body. The undoped stacks' and crystalline oxides' values were calculated beforehand in the DFT code, with the same PAW files. A threshold shift is the vacuum step of a blank, which is the same stack with a layer of HfO₂, less this stack's.", "check_against_measurements": "This method missed its check: for six elements, differences between mean shifts were 0.32 V off, where 0.25 was allowed and predicting no change gives 0.44. That supports a large change's direction, and not its size. The other quantities are unchecked. Measured with Al alone, in other stacks: +40 mV for each 10¹⁴/cm² (Suarez-Segovia et al., IEEE Electron Device Letters), and +0.12 V for 0.56 nm of its oxide (Zheng et al., IEEE Transactions on Electron Devices, 2022). No measured shift was compared for Ba.", "limits": "There is no silicon channel, gate metal or fixed charge, and the layer was put at the interface by hand. The potentials have no explicit long-range electrostatics. PET-MAD's energies favour large dipoles more than r²SCAN's do, so it probably exaggerates differences between layers. The slab's free faces can set its gap. The melt's height is fixed by an assumed volume for each oxide, which the added thickness mostly repeats.", "note": "This is one small glass. Its step scatters from glass to glass by 0.6 to 1.2 V, depending on the layer, so only the mean of many is a prediction. A state's shares are as the DFT code divides it among the atoms, and another division would give other shares.", "zero_of_the_shifts": "The blank only adds HfO₂ to HfO₂, which should shift nothing, yet its vacuum step lies 0.26 ± 0.05 V from that of the stack with no layer, for an unknown cause. So the zero of these shifts is unsure by about that much, and those from the blank were mostly more negative than the measured ones.", "threshold_shift_of_all_cells_V": {"mean": -0.43, "standard_error": 0.08, "cells": 127, "mean_from_the_stack_with_no_layer": -0.165}, "r2SCAN": {"vacuum_step_hafnia_less_silica_eV": 0.265, "slab_gap_eV": 2.801, "highest_filled_state_shares": {"O": 0.96, "Si": 0.0, "Hf": 0.04, "Ba": 0.0, "Al": 0.0}, "lowest_empty_state_shares": {"O": 0.56, "Si": 0.44, "Hf": 0.0, "Ba": 0.0, "Al": 0.0}, "threshold_shift_V": -2.09, "largest_force_left_eV_per_angstrom": 0.119, "dopants": {"Al": {"effective_coordination_number": 4.06, "oxygen_bond_angstrom": 1.771, "share_of_its_oxygens_on_Si": 0.36, "share_of_its_oxygens_on_Hf": 0.59}, "Ba": {"effective_coordination_number": 6.27, "oxygen_bond_angstrom": 2.783, "share_of_its_oxygens_on_Si": 0.75, "share_of_its_oxygens_on_Hf": 0.38}}, "Si_O_Si_bridges": 40, "oxygens_on_one_Si": 15, "O_O_bonds": 0}, "structure_from_the_learned_potentials": {"cell_angstrom": [10.5, 10.5, 29.0], "elements": "O Si O O O O O O Si Si O O O Si O O O Si O O Si O O O Si Si O Si Si Si Si O O O O O O Si Si O Si O Si O O O O O Si Si O O O Si O O O Si O O Si O Si O O Si Si O O O O O Hf O O O Hf O O O O O O O O O Hf O Hf O O O O O O O Hf O O O O O Hf O Hf O O O Hf O Hf Hf Hf O O O Hf O Hf Hf O O O Hf Hf O Hf O Hf O O Hf O O O Hf O Hf Hf Hf O Hf O O O O O O Ba O O Al Al O O O Al Al O Al Ba Al O", "tags": "1100001100011111010100011011000110001000100101011100010010010101011010002121112222112222121221221112211112122222121211112112212221221111121221111111111111111111111", "positions_angstrom": [[9.039, 4.49, 12.476], [0.31, 1.63, 8.942], [7.84, 9.416, 5.818], [8.157, 5.403, 7.608], [1.144, 0.239, 6.065], [3.814, 4.537, 5.806], [6.992, 0.88, 9.733], [4.96, 10.03, 10.538], [5.002, 1.686, 6.341], [2.759, 5.348, 6.768], [5.724, 2.92, 5.595], [4.119, 1.315, 12.356], [7.222, 8.726, 10.308], [4.786, 10.367, 12.117], [9.316, 5.094, 9.886], [5.921, 5.554, 13.018], [7.448, 3.324, 9.116], [9.919, 5.242, 11.395], [1.737, 1.59, 8.187], [3.978, 9.186, 12.867], [8.158, 5.497, 5.98], [0.932, 2.723, 5.867], [3.029, 6.828, 6.187], [10.014, 6.782, 11.844], [10.499, 8.343, 11.887], [9.995, 9.21, 8.871], [10.002, 8.868, 10.427], [1.0, 2.973, 11.385], [6.322, 9.556, 6.384], [4.019, 7.942, 6.802], [8.679, 4.283, 8.658], [5.17, 5.662, 10.191], [9.7, 8.919, 13.178], [1.177, 5.092, 6.667], [6.14, 9.698, 8.002], [0.122, 8.522, 5.822], [0.392, 2.441, 12.746], [4.744, 5.787, 8.664], [5.435, 4.437, 6.049], [9.903, 0.354, 8.92], [5.89, 5.33, 14.642], [5.652, 0.36, 5.724], [0.051, 3.935, 6.445], [3.833, 3.959, 12.218], [9.838, 3.474, 7.84], [5.096, 2.692, 10.292], [8.956, 8.503, 7.858], [10.47, 2.509, 10.179], [2.812, 8.026, 12.878], [6.245, 2.218, 9.247], [4.578, 7.365, 8.239], [5.369, 8.294, 5.971], [9.338, 4.465, 5.491], [6.935, 1.026, 13.982], [8.583, 6.984, 5.58], [2.973, 9.179, 6.712], [0.943, 4.608, 11.388], [1.333, 9.26, 6.669], [5.412, 1.902, 7.886], [2.395, 2.397, 10.811], [9.041, 8.372, 6.236], [6.238, 0.001, 12.899], [1.845, 1.586, 6.568], [7.844, 2.174, 13.378], [5.596, 4.886, 7.612], [3.917, 2.597, 11.394], [6.368, 9.847, 9.634], [3.397, 1.702, 6.158], [1.593, 8.543, 11.909], [3.217, 5.222, 8.351], [0.969, 8.95, 8.226], [6.674, 5.241, 5.351], [6.528, 7.752, 23.223], [10.369, 7.581, 16.156], [10.484, 6.014, 23.596], [4.046, 5.73, 19.974], [7.141, 0.582, 16.832], [4.306, 2.415, 20.015], [2.426, 9.51, 23.644], [5.231, 9.501, 23.593], [2.745, 4.255, 21.82], [0.025, 4.266, 21.633], [0.812, 9.944, 18.689], [3.937, 9.607, 19.791], [2.427, 6.004, 23.637], [8.001, 0.756, 21.832], [6.527, 0.753, 23.22], [7.673, 9.506, 23.649], [2.869, 5.727, 18.243], [0.032, 0.757, 21.636], [7.363, 6.628, 17.731], [10.477, 2.517, 23.587], [2.751, 0.755, 21.828], [2.119, 6.106, 16.456], [5.282, 7.747, 21.635], [8.003, 7.76, 21.839], [5.986, 7.724, 16.862], [9.648, 4.614, 17.475], [4.336, 7.356, 17.92], [5.274, 4.252, 21.627], [2.421, 2.509, 23.638], [0.662, 10.29, 15.468], [9.637, 0.529, 18.858], [1.528, 4.505, 19.05], [4.457, 2.618, 16.38], [0.033, 7.771, 21.644], [2.642, 2.166, 15.748], [7.997, 4.261, 21.826], [3.865, 6.004, 22.11], [7.668, 2.506, 23.638], [9.115, 6.01, 22.123], [1.277, 4.258, 23.216], [5.167, 4.154, 19.526], [5.28, 0.748, 21.632], [8.91, 10.094, 17.207], [5.23, 5.997, 23.588], [0.123, 8.048, 19.631], [0.375, 1.869, 17.59], [1.835, 0.599, 16.871], [9.511, 9.27, 15.254], [5.226, 2.505, 23.585], [5.87, 9.682, 17.425], [9.206, 9.4, 20.012], [1.283, 7.76, 23.226], [1.278, 0.759, 23.221], [5.905, 2.167, 17.813], [3.866, 9.505, 22.115], [7.673, 6.003, 23.647], [9.111, 2.51, 22.113], [7.085, 4.136, 19.27], [10.483, 9.518, 23.607], [3.861, 2.506, 22.109], [7.914, 0.085, 14.909], [8.354, 2.261, 17.166], [9.636, 6.261, 19.838], [8.653, 6.192, 16.365], [9.219, 2.533, 19.77], [6.523, 4.254, 23.215], [5.063, 0.694, 19.26], [9.119, 9.51, 22.127], [2.752, 7.758, 21.831], [10.195, 4.391, 19.444], [7.32, 0.8, 19.092], [7.854, 7.918, 15.524], [2.537, 9.063, 16.895], [5.905, 1.434, 15.228], [3.689, 0.963, 17.754], [3.436, 6.659, 12.325], [7.237, 7.789, 12.576], [10.04, 3.484, 15.025], [2.149, 7.75, 14.304], [4.61, 5.485, 11.838], [9.851, 3.021, 16.656], [1.944, 7.484, 19.047], [4.137, 4.196, 17.716], [7.435, 5.151, 15.191], [3.23, 8.633, 18.496], [7.584, 2.582, 18.75], [5.324, 6.73, 15.278], [9.348, 3.077, 13.472], [2.127, 4.544, 14.339], [1.702, 7.752, 15.978], [4.887, 4.11, 15.055]]}, "structure_after_r2SCAN": {"cell_angstrom": [10.5, 10.5, 29.0], "elements": "O Si O O O O O O Si Si O O O Si O O O Si O O Si O O O Si Si O Si Si Si Si O O O O O O Si Si O Si O Si O O O O O Si Si O O O Si O O O Si O O Si O Si O O Si Si O O O O O Hf O O O Hf O O O O O O O O O Hf O Hf O O O O O O O Hf O O O O O Hf O Hf O O O Hf O Hf Hf Hf O O O Hf O Hf Hf O O O Hf Hf O Hf O Hf O O Hf O O O Hf O Hf Hf Hf O Hf O O O O O O Ba O O Al Al O O O Al Al O Al Ba Al O", "tags": "1100001100011111010100011011000110001000100101011100010010010101011010002121112222112222121221221112211112122222121211112112212221221111121221111111111111111111111", "positions_angstrom": [[9.258, 4.465, 12.433], [0.313, 1.622, 8.936], [7.84, 9.416, 5.818], [8.157, 5.403, 7.608], [1.144, 0.239, 6.065], [3.814, 4.537, 5.806], [7.093, 0.855, 9.658], [5.074, 10.017, 10.522], [5.002, 1.686, 6.341], [2.759, 5.348, 6.768], [5.724, 2.92, 5.595], [4.218, 1.26, 12.354], [7.356, 8.725, 10.267], [4.937, 10.339, 12.106], [9.37, 5.086, 9.856], [6.205, 5.484, 12.893], [7.448, 3.324, 9.116], [10.083, 5.222, 11.321], [1.737, 1.59, 8.187], [4.17, 9.141, 12.858], [8.158, 5.497, 5.98], [0.932, 2.723, 5.867], [3.029, 6.828, 6.187], [10.22, 6.757, 11.75], [10.726, 8.308, 11.816], [9.995, 9.21, 8.871], [10.113, 8.872, 10.419], [1.169, 2.968, 11.316], [6.322, 9.556, 6.384], [4.019, 7.942, 6.802], [8.679, 4.283, 8.658], [5.247, 5.616, 10.146], [9.982, 8.881, 13.124], [1.177, 5.092, 6.667], [6.14, 9.698, 8.002], [0.122, 8.522, 5.822], [0.637, 2.432, 12.698], [4.744, 5.787, 8.664], [5.435, 4.437, 6.049], [9.903, 0.354, 8.92], [6.227, 5.265, 14.523], [5.652, 0.36, 5.724], [0.051, 3.935, 6.445], [3.992, 3.918, 12.208], [9.838, 3.474, 7.84], [5.21, 2.632, 10.313], [8.956, 8.503, 7.858], [10.557, 2.494, 10.188], [3.006, 7.977, 12.799], [6.297, 2.179, 9.224], [4.578, 7.365, 8.239], [5.369, 8.294, 5.971], [9.338, 4.465, 5.491], [7.237, 0.95, 13.877], [8.583, 6.984, 5.58], [2.973, 9.179, 6.712], [1.105, 4.596, 11.234], [1.333, 9.26, 6.669], [5.412, 1.902, 7.886], [2.55, 2.379, 10.738], [9.041, 8.372, 6.236], [6.427, -0.01, 12.808], [1.845, 1.586, 6.568], [8.144, 2.088, 13.256], [5.596, 4.886, 7.612], [4.035, 2.548, 11.399], [6.461, 9.825, 9.617], [3.397, 1.702, 6.158], [1.825, 8.48, 11.767], [3.217, 5.222, 8.351], [0.969, 8.95, 8.226], [6.674, 5.241, 5.351], [6.992, 7.687, 23.048], [10.724, 7.528, 16.168], [10.948, 5.948, 23.421], [4.487, 5.673, 19.808], [7.518, 0.536, 16.7], [4.747, 2.366, 19.846], [2.89, 9.444, 23.469], [5.695, 9.436, 23.418], [3.209, 4.189, 21.645], [0.489, 4.2, 21.458], [1.24, 9.911, 18.511], [4.376, 9.54, 19.625], [2.891, 5.938, 23.462], [8.464, 0.69, 21.657], [6.99, 0.687, 23.045], [8.136, 9.441, 23.474], [3.295, 5.662, 18.113], [0.495, 0.691, 21.461], [7.739, 6.539, 17.598], [10.941, 2.452, 23.412], [3.214, 0.689, 21.653], [2.519, 6.064, 16.336], [5.745, 7.681, 21.46], [8.467, 7.694, 21.664], [6.401, 7.674, 16.728], [10.047, 4.555, 17.349], [4.76, 7.283, 17.758], [5.738, 4.186, 21.452], [2.884, 2.443, 23.463], [1.043, 10.201, 15.359], [10.057, 0.467, 18.743], [1.951, 4.422, 18.874], [4.813, 2.549, 16.278], [0.497, 7.705, 21.469], [2.995, 2.126, 15.629], [8.461, 4.195, 21.652], [4.329, 5.938, 21.935], [8.132, 2.44, 23.463], [9.579, 5.944, 21.948], [1.741, 4.193, 23.041], [5.618, 4.103, 19.371], [5.744, 0.683, 21.457], [9.29, 10.055, 17.065], [5.694, 5.932, 23.413], [0.54, 7.952, 19.45], [0.763, 1.817, 17.438], [2.228, 0.524, 16.755], [9.878, 9.204, 15.207], [5.69, 2.439, 23.41], [6.276, 9.619, 17.294], [9.644, 9.318, 19.836], [1.747, 7.694, 23.051], [1.741, 0.693, 23.046], [6.311, 2.097, 17.68], [4.33, 9.44, 21.94], [8.137, 5.937, 23.472], [9.574, 2.444, 21.938], [7.533, 4.078, 19.098], [10.946, 9.452, 23.432], [4.325, 2.44, 21.934], [8.209, -0.041, 14.755], [8.734, 2.212, 16.997], [10.074, 6.184, 19.673], [9.018, 6.079, 16.248], [9.645, 2.458, 19.608], [6.987, 4.188, 23.04], [5.498, 0.634, 19.132], [9.583, 9.444, 21.952], [3.215, 7.692, 21.656], [10.63, 4.312, 19.304], [7.747, 0.745, 18.944], [8.241, 7.811, 15.387], [2.963, 8.994, 16.749], [6.246, 1.383, 15.122], [4.093, 0.908, 17.609], [3.669, 6.621, 12.285], [7.477, 7.805, 12.606], [10.341, 3.492, 14.921], [2.283, 7.705, 14.19], [4.817, 5.424, 11.82], [10.235, 2.966, 16.539], [2.381, 7.435, 18.904], [4.556, 4.142, 17.577], [7.771, 5.062, 15.06], [3.672, 8.564, 18.34], [8.005, 2.521, 18.597], [5.716, 6.706, 15.122], [9.593, 3.057, 13.41], [2.385, 4.456, 14.32], [2.045, 7.7, 15.903], [5.229, 4.056, 14.943]]}, "run_times": ["melt and quench of 2 cells with the learned potential PET-MAD, 64 runs (163 atoms): 2,420 to 5,878 s each on 4 vCPUs (AMD EPYC, Intel Xeon).", "r²SCAN relaxation, 127 runs (163 atoms): 106 to 1,000 s each on 16 vCPUs (AMD EPYC, Intel Xeon).", "HSE06 single point, 4 runs (163 atoms): 404 to 1,352 s each on 16 vCPUs (AMD EPYC, Intel Xeon)."]}